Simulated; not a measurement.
{"formula": "CsC3ON3", "space_group": "P2_1/c", "property": "dielectric response", "method": {"name": "r²SCAN perturbation theory, at 0 K", "program": "dft", "known_error": "In our tests against measurements, in r²SCAN, electronic permittivities of main-group and closed-shell compounds were typically 4% too high (65 crystals), and static ones under 20 were 4% off (85, mostly measured at room temperature)."}, "notes": ["The indices and the reflectance, at normal incidence, hold well below the gap and above the vibrations, and the polarisability is by Clausius and Mossotti's relation. A single permittivity is a mean over directions, and the single index and the reflectance follow from the mean electronic permittivity. The principal indices are listed lowest first, and the birefringence is their spread.", "Tensors have x along a and y in the plane of a and b, and a Born tensor is that of the atom at its site's listed position, with a row for each direction of the field. An element's sites are numbered in the structure's order.", "The listed frequencies are harmonic, at Γ and transverse, with each degenerate set given once. Stability away from Γ wasn't calculated.", "The remaining notes are on the crystal's structure and ground state.", "The gap in r²SCAN is typically 20 to 30% too narrow, by our tests."], "values": {"static_permittivity": 5.07, "electronic_permittivity": 2.63, "ionic_permittivity": 2.45, "refractive_index": 1.62, "principal_refractive_indices": [1.465, 1.638, 1.746], "birefringence": 0.281, "reflectance_below_the_gap": 0.056, "electronic_polarisability_Å3_per_formula_unit": 12.0, "static_permittivity_tensor": [[5.43, 0, -0.32], [0, 4.73, 0], [-0.32, 0, 5.06]], "electronic_permittivity_tensor": [[2.89, 0, -0.18], [0, 2.15, 0], [-0.18, 0, 2.84]], "born_charges_e": [{"site": "Cs", "mean": 1.4, "tensor": [[1.52, -0.05, -0.01], [-0.02, 1.34, -0.1], [-0.04, 0.06, 1.36]]}, {"site": "C1", "mean": 0.62, "tensor": [[1.07, -0.19, -0.74], [-0.25, 0.22, 0.06], [-0.8, 0, 0.57]]}, {"site": "C2", "mean": -0.5, "tensor": [[-0.19, 0.11, 0.37], [-0.08, -0.1, -0.4], [-0.17, -0.43, -1.2]]}, {"site": "C3", "mean": 0.45, "tensor": [[0.85, 0.15, 0.35], [0.3, 0.31, -0.03], [0.66, -0.04, 0.19]]}, {"site": "O", "mean": -1.03, "tensor": [[-1.0, 0.09, 0.41], [0.46, -0.51, -0.43], [1.61, -0.29, -1.57]]}, {"site": "N1", "mean": -0.84, "tensor": [[-1.14, 0.04, 0.34], [0.11, -0.58, -0.03], [0.39, 0.03, -0.8]]}, {"site": "N2", "mean": 0.63, "tensor": [[-0.13, -0.24, -0.6], [-0.44, -0.08, 0.74], [-1.3, 0.76, 2.09]]}, {"site": "N3", "mean": -0.74, "tensor": [[-0.98, 0.05, -0.12], [0.2, -0.6, 0], [-0.36, 0.02, -0.64]]}], "infrared_active_frequencies_cm-1": [25, 34, 50, 53, 70, 72, 78, 79, 79, 90, 93, 97, 107, 119, 126, 166, 174, 195, 200, 216, 217, 310, 312, 409, 410, 521, 522, 587, 588, 610, 611, 618, 618, 816, 817, 1225, 1227, 1292, 1293, 1370, 1372, 2243, 2246, 2268, 2269], "permittivity_that_each_adds": [0.0, 0.03, 0.05, 0.41, 0.02, 0.41, 0.57, 0.06, 0.07, 0.0, 0.2, 0.19, 0.05, 0.04, 0.01, 0.04, 0.0, 0.1, 0.02, 0.03, 0.01, 0.0, 0.01, 0.0, 0.0, 0.0, 0.0, 0.0, 0.0, 0.0, 0.0, 0.0, 0.0, 0.01, 0.0, 0.04, 0.0, 0.0, 0.0, 0.03, 0.0, 0.0, 0.01, 0.0, 0.0], "other_optical_frequencies_cm-1": [27, 33, 36, 45, 51, 52, 59, 64, 69, 76, 79, 79, 91, 92, 93, 101, 111, 117, 164, 175, 199, 208, 219, 220, 307, 312, 409, 410, 522, 523, 587, 588, 612, 612, 618, 618, 816, 817, 1225, 1230, 1292, 1292, 1369, 1374, 2244, 2248, 2266, 2268], "highest_polar_longitudinal_frequency_cm-1": 2272}, "structure": {"cell": {"a": 7.933, "b": 12.734, "c": 5.672, "beta": 94.73}, "sites": [["Cs", "4e", 0.21, 0.1092, 0.3691], ["C", "4e", 0.1449, 0.6457, 0.5937], ["C", "4e", 0.285, 0.6312, 0.461], ["C", "4e", 0.4505, 0.6527, 0.5579], ["O", "4e", 0.3777, 0.5845, 0.1157], ["N", "4e", 0.0259, 0.6557, 0.6978], ["N", "4e", 0.2531, 0.5952, 0.236], ["N", "4e", 0.4087, 0.1668, 0.8781]], "relaxed_in": "r²SCAN", "starting_structure": "a measured one from the Crystallography Open Database"}, "ground_state": {"method": "r²SCAN", "program": "dft", "energy_above_hull_meV_per_atom": 528, "magnetic_order": "none"}, "notes_on_the_results": {"notes": ["Of the 2.45 that the ions add to the mean permittivity, 0.57 comes from the vibration at 78 cm⁻¹ (kinetic energy 42% Cs, 23% O, 22% N and 13% C), 0.41 from that at 53 cm⁻¹ (52% N, 21% C and 17% Cs) and 0.41 from that at 72 cm⁻¹ (35% N, 26% Cs, 21% O and 18% C). The polar vibrations' mean frequency, weighted by what each adds and taken over inverse squares, is 77 cm⁻¹. That leaves out those under 53 cm⁻¹, which together add only 0.09.", "The lowest optical vibration's kinetic energy is 62% Cs, 19% N and 13% C, and the highest one's 62% C and 38% N.", "The structure's symmetry forbids piezoelectricity."]}, "run_times": {"this_property": ["r²SCAN DFPT Γ-point phonons, permittivity and Born charges with their ground state (32 atoms, 36 k-points, further k-points of its own for the field's response): 48 s on 16 vCPUs (AMD EPYC)."]}}